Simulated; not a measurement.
{"formula": "HfTa2Co9", "space_group": "R-3m", "property": "magnetic ground state among collinear orders", "method": {"name": "r²SCAN", "program": "dft", "known_error": "On metals of V to Ni other than oxides and halides in our tests, it told rightly whether a magnet has a net moment or is an antiferromagnet in 82 of 96, made strong magnets' net moments 14% too large on average, and gave moments to 13 of 22 that have no magnetic order. Its competing phases and elements may have used any of our builds. Put on one zero, their energies agreed within 0.13 meV per atom in nine of ten, but about one magnetic run in fifty ended in another state."}, "notes": ["The moments are spins alone, and a site's is that within a sphere whose radius is about 0.4 of its atom's shortest bond.", "A label such as Co1 counts that element's sites, in the structure's order.", "The values with spin–orbit coupling rest on a further run, with no atom moved and the spins started along c. All the others leave it out.", "Moments that are too large can reverse the polarisation's sign, as they do in iron.", "r²SCAN puts the magnetic metals Cr, Fe and Co too low in energy beside many of their compounds, so one that has been made can seem unstable, most of all where that element is among its competing phases.", "In our tests r²SCAN made most magnetic metals' net moments too large, a few by over half. A weak moment can be several times too large, and even a large one may not be real."], "caution": "Some of these results are doubtful; see the notes after them.", "structure": {"cell": {"a": 4.742, "c": 23.462}, "sites": [["Hf", "3a", 0, 0, 0], ["Ta", "6c", 0, 0, 0.1428], ["Co", "3b", 0, 0, 0.5], ["Co", "6c", 0, 0, 0.333], ["Co", "18h", 0.1659, 0.8341, 0.249]], "relaxed_in": "r²SCAN", "starting_structure": "a calculated one from the Alexandria database"}, "values": {"magnetic_order": "ferromagnetic", "kind_of_order_is_decided_in_this_method": true, "net_moment_μB_per_formula_unit": 13.26, "magnetisation_T": 1.01, "site_moments_μB": {"Hf": -0.31, "Co1": 1.66, "Co2": 1.67, "Co3": 1.65}, "spin_polarisation_at_fermi_level_percent": -36, "with_spin_orbit": {"sizes_of_spin_moments_μB": {"Hf": 0.31, "Co": 1.65}, "net_spin_moment_μB_per_formula_unit": 13.22}, "without_it_on_the_same_k_points": {"sizes_of_spin_moments_μB": {"Hf": 0.31, "Co": 1.65}, "net_spin_moment_μB_per_formula_unit": 13.22}, "list_of_orders": [{"order": "parallel spins", "energy_meV_per_magnetic_atom": 0}, {"order": "spins opposed in all of the Co1–Co3 pairs at 2.37 Å, none of the Co2–Co3 pairs at 2.40 Å and none at 2.41 Å", "energy_meV_per_magnetic_atom": 23}, {"order": "spins opposed in none of the Co1–Co3 pairs at 2.37 Å, none of the Co2–Co3 pairs at 2.40 Å and all at 2.41 Å", "energy_meV_per_magnetic_atom": 46}]}, "ground_state": {"method": "r²SCAN", "program": "dft", "energy_above_hull_meV_per_atom": 63}, "notes_on_the_results": {"notes": ["By their coarse meshes of k-points, the list's energies can be several meV off.", "The polarisation is averaged over about 0.1 eV, and is negative since it favours the minority spin.", "The opposed moments on Hf are too small to count in the order's name, and over 0.5 μB they would make it ferrimagnetic.", "This is the lowest state found from 17 collinear starts. The list's distances and energies, per Co, are from rougher runs with fewer k-points, on the structure relaxed from parallel spins. With the two compared states relaxed and with the full k-points, the best other state lies 5.0 meV per Co higher. The list leaves out further states, from +49 up.", "The best other state, which lay at +23 meV per Co in the rougher runs, has relaxed into a structure that differs from the ground state's by a strain of up to 1.8% and shifts of up to 0.09 Å. A start with parallel spins that is relaxed from there reaches no clearly lower form."]}}